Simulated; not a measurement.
{"formula": "YFe3", "space_group": "P6_3/mmc", "property": "Bader charges", "method": {"name": "r²SCAN, with Bader's analysis of the density", "program": "our DFT code", "known_error": "In our tests on over 100 crystals, our DFT code's and VASP's mean charges of an element differed by 0.01 e in the median, and by about 0.3 e at most, in perchlorates, where our DFT code's match a calculation with all the electrons."}, "notes": ["Sites are numbered by element in the order of the structure's list, and are given only where an element's atoms differ by 0.05 e or more.", "A Bader charge is not an oxidation state: in a salt it's usually smaller, and in an alloy it also counts how the atoms share the space.", "Our own script averages the atoms' charges, and gives any maximum of the density on a bond between two like atoms of a non-metal or metalloid to those atoms.", "Electrons between the atoms, as in an electride, count as an atom's unless the density has a maximum there.", "The remaining notes are on the crystal's structure and ground state.", "r²SCAN puts the magnetic metals Cr, Fe and Co too low in energy beside many of their compounds, so one that has been made can seem unstable, most of all where that element is among its competing phases.", "r²SCAN can give a metal moments that are too large, or that the real one lacks, and can choose the wrong order."], "structure": {"cell": {"a": 5.187, "c": 16.257}, "sites": [["Y", "2c", "1/3", "2/3", 0.25], ["Y", "4f", "1/3", "2/3", 0.0368], ["Fe", "2a", 0, 0, 0], ["Fe", "2b", 0, 0, 0.25], ["Fe", "2d", "1/3", "2/3", 0.75], ["Fe", "12k", 0.1655, 0.331, 0.6298]], "relaxed_in": "r²SCAN", "starting_structure": "a calculated one from the Materials Project"}, "values": {"mean_charges_e": {"Y": 1.5, "Fe": -0.5}, "charges_of_unlike_sites_e": {"Y1": 1.64, "Y2": 1.43, "Fe1": -0.67, "Fe2": -0.36, "Fe3": -0.39, "Fe4": -0.51}, "mean_basin_volumes_Å3": {"Y": 15.2, "Fe": 16.0}}, "ground_state": {"method": "r²SCAN", "program": "our DFT code", "energy_above_hull_meV_per_atom": 28, "magnetic_order": "ferrimagnetic"}, "run_times": {"this_property": ["Our DFT code, r²SCAN single point with Bader charges (24 atoms, 300 k-points, spin-polarised): 72 s on 16 vCPUs (AMD EPYC)."]}}